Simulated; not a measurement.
{"conductor": "Ta (bcc)", "space_group": "Im-3m (229)", "shape": "a free-standing (110) film", "atoms_in_the_bare_cut's_repeat": "Ta3", "cover_on_the_upper_face": "Cl", "nominal_thickness_nm_at_r²SCAN's_lattice": 0.7, "series": ["The (110) films of Ta (bcc), with Cl on the upper face", "Covers on the 0.70 nm (110) film of Ta (bcc)"], "about": "The ballistic conductance counts the channels that are open along the current, with the atoms at rest. It's the most that this perfect periodic structure could pass, with ideal contacts, and isn't a resistivity: a real line conducts far less once it's longer than a mean free path, and roughness can scatter its surface's states most.", "method": "Plane-wave PAW DFT in VASP, in r²SCAN, PBEsol, RPBE and PBEsol+SOC, at 450 eV, with the datasets Cl and Ta_pv, about 13 Å of vacuum and no dipole correction. The structure is r²SCAN's, and in PBEsol and RPBE it's scaled evenly to that method's own bulk volume, without being relaxed again. PBEsol+SOC adds spin–orbit coupling to PBEsol's converged potential, without further self-consistency. The self-consistent run, which gives the work function, has a Gaussian smearing of 0.06 eV, and k-points that span 60 Å or more. In its fixed potential we took the bands and their slopes at 1204 k-points in r²SCAN, on a mesh that is 3 times as fine near the Fermi level. Our own script then continued each level linearly across its cell of that mesh, found the chemical potential at 300 K, and averaged the number of open channels over the electrons' energies. The bulk's values are calculated likewise, along the same direction. The nominal thickness is that of a layer that holds the conductor's atoms at the bulk's mean volume for an atom. The adsorption energy is over the bare film and half of a molecule of Cl2, at 0 K and with no zero-point energy, so a negative one binds. 1 fΩ m² is 10⁻¹⁵ Ω m², and one quantum is 77.5 µS.", "structure_found_by": "It's a flat cut through the crystal. It keeps r²SCAN's bulk lattice along its plane, in the shortest repeat. PBEsol relaxed all its atoms, both as cut and from a shaken start with no symmetry. The shaken one ended no lower, to within 4 meV, so r²SCAN then relaxed the other. Longer repeats and other packings weren't searched, so it needn't be the lowest form, and a real film might reconstruct or break up. One Cl atom in each 2 of those repeats was then set on the upper face at 6 places in turn, and the whole film was shaken and relaxed in PBEsol. Those ended up to 0.83 eV apart, and r²SCAN relaxed the lowest, in any symmetry that it nearly had and that cost it no energy. Other coverages, other orders and starts beneath the face weren't tried. The cover has one atom in every 2 repeats of the bare film, or 6.5 per nm². It's perfectly ordered, so it changes the bands but scatters nothing. Its atoms lie 3.3 Å apart, in rows that are 4.7 Å apart and run at 55° to [1-1-1] and 0° to [001]. r²SCAN's relaxation has 0.1 eV of smearing, and k-points that span 40 Å or more. With those it also tried a start with parallel moments and one with mixed signs. No moment of 0.1 μB stayed that lowers the cell by 3 meV, so the final runs start with no spin.", "tests": "Our sums gave free electrons' exact conductance within 1% in one, two and three dimensions, but they can miscount at a node or a small gap, usually upwards, unless the mesh there is very fine. Several metals' bulk conductances are within about 1% of those that a second code, our DFT code, gave by another method, and CoSi's and CuAl2's within 3%. A finer mesh moved most tested bulks' by at most about 1%. In seven films, of Cu, Ru, Mo, NiAl, MoP, CoSi and NbAs, a cutoff of 600 eV, 5 Å more vacuum, denser k-points or a finer mesh for the bands moved r²SCAN's conductance by at most 1.1%, its excess energy by 0.4% and its work function by 0.03 eV (0.7%). ", "lab_check": "The conductance hasn't been checked against measurements. The work functions missed our check, on 24 clean faces of ten elements, in films of 1.5 nm or more, against Derry, Kern and Worth's recommended values (as arXiv:1902.07811 quotes them). On average r²SCAN's were 0.28 eV (5.9%) off, PBEsol's 0.20 eV (4.2%) and RPBE's 0.41 eV (8.7%), mostly too low, where our mark was 5%. Their changes between faces were 38 to 43% off, against a mark of 35%, though about 89% had the right sign.", "results": {"r²SCAN": {"ballistic_conductance_along": {"[1-1-1]": {"in_quanta_of_2e2_over_h_per_nm_of_width": 9.32, "per_area_of_the_cross_section_per_fOhm_m2": 1.03, "the_bulk's_per_fOhm_m2": 1.71, "over_the_bulk's": 0.603, "over_the_bare_film's": 0.721, "quanta_with_the_chemical_potential_shifted_by_eV": {"-0.2": 9.06, "-0.1": 9.58, "+0.1": 8.9, "+0.2": 8.91}, "conductivity_over_the_bulk's_if_all_states_had_one_lifetime": 0.421}, "[001]": {"in_quanta_of_2e2_over_h_per_nm_of_width": 12.1, "per_area_of_the_cross_section_per_fOhm_m2": 1.34, "the_bulk's_per_fOhm_m2": 1.76, "over_the_bulk's": 0.76, "over_the_bare_film's": 0.73, "quanta_with_the_chemical_potential_shifted_by_eV": {"-0.2": 11.5, "-0.1": 12.1, "+0.1": 11.6, "+0.2": 10.8}, "conductivity_over_the_bulk's_if_all_states_had_one_lifetime": 0.649}}, "density_of_states_at_the_chemical_potential_per_eV_and_atom_of_the_conductor": 1.12, "the_bulk's_density_of_states": 1.22, "mean_of_the_two_faces'_work_functions_eV": 4.49, "adsorption_energy_eV_per_atom": -3.47}, "PBEsol": {"lengths_scaled_by": 0.992, "ballistic_conductance_along": {"[1-1-1]": {"in_quanta_of_2e2_over_h_per_nm_of_width": 9.29, "per_area_of_the_cross_section_per_fOhm_m2": 1.03, "the_bulk's_per_fOhm_m2": 1.8, "over_the_bulk's": 0.574, "over_the_bare_film's": 0.708, "quanta_with_the_chemical_potential_shifted_by_eV": {"-0.2": 9.3, "-0.1": 9.28, "+0.1": 9.02, "+0.2": 9.3}, "conductivity_over_the_bulk's_if_all_states_had_one_lifetime": 0.397}, "[001]": {"in_quanta_of_2e2_over_h_per_nm_of_width": 11.9, "per_area_of_the_cross_section_per_fOhm_m2": 1.32, "the_bulk's_per_fOhm_m2": 1.85, "over_the_bulk's": 0.714, "over_the_bare_film's": 0.695, "quanta_with_the_chemical_potential_shifted_by_eV": {"-0.2": 12.3, "-0.1": 12.0, "+0.1": 11.2, "+0.2": 10.9}, "conductivity_over_the_bulk's_if_all_states_had_one_lifetime": 0.607}}, "density_of_states_at_the_chemical_potential_per_eV_and_atom_of_the_conductor": 1.12, "the_bulk's_density_of_states": 1.26, "mean_of_the_two_faces'_work_functions_eV": 4.49, "adsorption_energy_eV_per_atom": -3.29}, "RPBE": {"lengths_scaled_by": 1.0092, "ballistic_conductance_along": {"[1-1-1]": {"in_quanta_of_2e2_over_h_per_nm_of_width": 9.28, "per_area_of_the_cross_section_per_fOhm_m2": 1.02, "the_bulk's_per_fOhm_m2": 1.69, "over_the_bulk's": 0.601, "over_the_bare_film's": 0.716, "quanta_with_the_chemical_potential_shifted_by_eV": {"-0.2": 8.92, "-0.1": 9.38, "+0.1": 8.93, "+0.2": 9.05}, "conductivity_over_the_bulk's_if_all_states_had_one_lifetime": 0.413}, "[001]": {"in_quanta_of_2e2_over_h_per_nm_of_width": 11.9, "per_area_of_the_cross_section_per_fOhm_m2": 1.3, "the_bulk's_per_fOhm_m2": 1.74, "over_the_bulk's": 0.749, "over_the_bare_film's": 0.712, "quanta_with_the_chemical_potential_shifted_by_eV": {"-0.2": 11.4, "-0.1": 11.9, "+0.1": 11.2, "+0.2": 10.6}, "conductivity_over_the_bulk's_if_all_states_had_one_lifetime": 0.634}}, "density_of_states_at_the_chemical_potential_per_eV_and_atom_of_the_conductor": 1.23, "the_bulk's_density_of_states": 1.33, "mean_of_the_two_faces'_work_functions_eV": 4.33, "adsorption_energy_eV_per_atom": -2.86}, "PBEsol+SOC": {"lengths_scaled_by": 0.992, "ballistic_conductance_along": {"[1-1-1]": {"in_quanta_of_2e2_over_h_per_nm_of_width": 9.14, "per_area_of_the_cross_section_per_fOhm_m2": 1.02, "the_bulk's_per_fOhm_m2": 1.81, "over_the_bulk's": 0.561, "over_the_bare_film's": 0.727, "quanta_with_the_chemical_potential_shifted_by_eV": {"-0.2": 9.25, "-0.1": 9.01, "+0.1": 8.87, "+0.2": 9.22}, "conductivity_over_the_bulk's_if_all_states_had_one_lifetime": 0.388}, "[001]": {"in_quanta_of_2e2_over_h_per_nm_of_width": 11.7, "per_area_of_the_cross_section_per_fOhm_m2": 1.3, "the_bulk's_per_fOhm_m2": 1.86, "over_the_bulk's": 0.696, "over_the_bare_film's": 0.718, "quanta_with_the_chemical_potential_shifted_by_eV": {"-0.2": 12.5, "-0.1": 11.8, "+0.1": 10.9, "+0.2": 10.8}, "conductivity_over_the_bulk's_if_all_states_had_one_lifetime": 0.594}}, "density_of_states_at_the_chemical_potential_per_eV_and_atom_of_the_conductor": 1.13, "the_bulk's_density_of_states": 1.3}}, "agreement_on_the_conductance_per_area": {"[1-1-1]": {"range_across_methods_as_percent_of_their_mean": 2, "it_is": "below the bulk's in every method"}, "[001]": {"range_across_methods_as_percent_of_their_mean": 3, "it_is": "below the bulk's in every method"}}, "inside_the_film": {"about": "In r²SCAN. The shares of the conductance along [1-1-1] weigh each state by its projections on the atoms' spheres, which favour d orbitals.", "layers": 3, "spacings_of_the_top_layers_in_the_bulk_and_here_A": [[2.34, 2.286], [2.34, 2.246]], "the_cover": {"atoms_per_nm2": 6.5, "height_over_the_conductor's_highest_atom_A": 1.84, "bonds_within_1.25_times_its_shortest_A": {"Ta": [2.57, 2.58, 2.58]}, "percent_of_the_conductance": 1.4}, "percent_of_the_conductance_by_layer_from_the_top": [["Ta2", 34.1], ["Ta2", 23.8], ["Ta2", 40.7]]}, "structure_in_r²SCAN": {"repeat_A": [[1.9103, 2.7016, 0.0], [-3.8206, 2.7016, 0.0]], "currents'_directions": {"[1-1-1]": [1.0, 0.0, 0.0], "[001]": [0.577, 0.816, 0.0]}, "atoms_A": [["Ta", -0.081, 0.068, 7.595], ["Ta", 0.862, 1.427, 9.854], ["Ta", -0.065, 0.057, 12.183], ["Ta", -1.048, 2.778, 7.621], ["Ta", -0.099, 4.133, 9.855], ["Ta", -1.1, 2.815, 12.098], ["Cl", 0.292, 1.831, 14.019]]}, "run_times": ["r²SCAN relaxation of a bulk crystal, in VASP, 2 runs (1 atoms): 11 to 31 s each on 16 vCPUs (AMD EPYC, Intel Xeon).", "r²SCAN bands of a bulk crystal, in VASP (1 atoms): 319 s on 16 vCPUs (Intel Xeon).", "PBEsol relaxation of a bulk crystal, in VASP, 2 runs (1 atoms): 5 to 12 s each on 16 vCPUs (AMD EPYC, Intel Xeon).", "PBEsol bands of a bulk crystal, in VASP (1 atoms): 77 s on 16 vCPUs (AMD EPYC).", "RPBE relaxation of a bulk crystal, in VASP, 2 runs (1 atoms): 8 to 14 s each on 16 vCPUs (AMD EPYC).", "RPBE bands of a bulk crystal, in VASP (1 atoms): 88 s on 16 vCPUs (AMD EPYC).", "PBEsol bands with spin–orbit coupling of a bulk crystal, in VASP (1 atoms): 309 s on 16 vCPUs (Intel Xeon).", "PBEsol relaxation of a film, in VASP, 9 runs (3 to 7 atoms): 52 to 710 s each on 16 vCPUs (AMD EPYC, Intel Xeon).", "r²SCAN relaxation of a film, in VASP, 2 runs (3 to 7 atoms): 133 to 462 s each on 16 vCPUs (AMD EPYC, Intel Xeon).", "r²SCAN single point of a film, in VASP, 5 runs (3 to 7 atoms): 163 to 594 s each on 16 vCPUs (AMD EPYC).", "r²SCAN bands of a film, in VASP, 2 runs (3 to 7 atoms): 1,865 to 3,985 s each on 16 vCPUs (AMD EPYC, Intel Xeon).", "r²SCAN single point of a bulk crystal, in VASP (1 atoms): 79 s on 16 vCPUs (AMD EPYC).", "PBEsol bands of a film, in VASP, 2 runs (3 to 7 atoms): 919 to 1,485 s each on 16 vCPUs (AMD EPYC, Intel Xeon).", "PBEsol single point of a bulk crystal, in VASP (1 atoms): 53 s on 16 vCPUs (AMD EPYC).", "RPBE bands of a film, in VASP, 2 runs (3 to 7 atoms): 1,016 to 1,627 s each on 16 vCPUs (AMD EPYC, Intel Xeon).", "RPBE single point of a bulk crystal, in VASP (1 atoms): 39 s on 16 vCPUs (AMD EPYC).", "PBEsol bands with spin–orbit coupling of a film, in VASP, 2 runs (3 to 7 atoms): 6,394 to 8,940 s each on 16 vCPUs (AMD EPYC).", "r²SCAN relaxation of a molecule, in VASP, 2 runs (2 atoms): 20 to 36 s each on 16 vCPUs (Intel Xeon).", "r²SCAN single point of a molecule, in VASP (2 atoms): 18 s on 16 vCPUs (AMD EPYC).", "PBEsol single point of a film, in VASP (3 atoms): 46 s on 16 vCPUs (AMD EPYC).", "PBEsol relaxation of a molecule, in VASP, 2 runs (2 atoms): 10 to 11 s each on 16 vCPUs (Intel Xeon).", "PBEsol single point of a molecule, in VASP (2 atoms): 6 s on 16 vCPUs (Intel Xeon).", "RPBE single point of a film, in VASP (3 atoms): 57 s on 16 vCPUs (AMD EPYC).", "RPBE relaxation of a molecule, in VASP, 2 runs (2 atoms): 8 to 14 s each on 16 vCPUs (AMD EPYC).", "RPBE single point of a molecule, in VASP (2 atoms): 9 s on 16 vCPUs (AMD EPYC)."]}